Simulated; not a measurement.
{"formula": "CsB5O8", "space_group": "P2_1/c", "property": "spin–orbit splittings at the band edges", "method": {"name": "r²SCAN with spin–orbit coupling", "program": "dft", "known_error": "In our tests on 11 semiconductors with no atom heavier than tellurium, r²SCAN's split-off energies were typically 5% under the measured ones (in Carrier and Wei, arXiv:cond-mat/0403409), while its gaps are usually too narrow, and its spin splittings have had only one test against measurement (Sakano et al., arXiv:1205.3005)."}, "notes": ["The bands, and so the gap, were made self-consistent with spin–orbit coupling, with no atom moved.", "The crystal has an inversion, which with time reversal keeps every level twofold, so no band's spins are split.", "The remaining notes are on the crystal's structure and ground state.", "The gap in r²SCAN is typically 20 to 30% too narrow, by our tests."], "values": {"r²SCAN_gap_without_the_coupling_eV": 6.69, "r²SCAN_gap_with_the_coupling_eV": 6.69, "valence_top_at": "Γ", "conduction_bottom_at": "Γ", "valence_spin_splitting_meV": 0, "valence_spin_splitting_coefficient_α_eV_Å": 0, "conduction_spin_splitting_meV": 0, "conduction_spin_splitting_coefficient_α_eV_Å": 0}, "structure": {"cell": {"a": 7.127, "b": 9.652, "c": 11.428, "beta": 116.59}, "sites": [["Cs", "4e", 0.198, 0.0099, 0.2815], ["B", "4e", 0.0311, 0.7541, 0.0182], ["B", "4e", 0.2271, 0.0956, 0.628], ["B", "4e", 0.3333, 0.2176, 0.0229], ["B", "4e", 0.3544, 0.6883, 0.508], ["B", "4e", 0.3684, 0.5867, 0.3208], ["O", "4e", 0.0275, 0.1538, 0.5784], ["O", "4e", 0.1085, 0.192, 0.9446], ["O", "4e", 0.2376, 0.7045, 0.5757], ["O", "4e", 0.2509, 0.6382, 0.3809], ["O", "4e", 0.257, 0.5158, 0.2074], ["O", "4e", 0.3685, 0.1452, 0.5904], ["O", "4e", 0.4232, 0.1097, 0.125], ["O", "4e", 0.439, 0.2189, 0.9383]], "relaxed_in": "r²SCAN", "starting_structure": "a calculated one from the Materials Project"}, "ground_state": {"method": "r²SCAN", "program": "dft", "energy_above_hull_meV_per_atom": 0, "magnetic_order": "none"}, "notes_on_the_results": {"notes": ["Without the coupling, neither edge is a threefold level that lies clear of the other bands, so no split-off energy is given."]}, "run_times": {"this_property": ["r²SCAN+SOC single point with band energies (56 atoms, 16 k-points, with a search for the band edges over many further k-points): 41 s on 16 vCPUs (AMD EPYC)."]}}